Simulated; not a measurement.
{"material": "amorphous SiO₂/largely crystalline HfO₂ with an oxide layer of 50% Mg and 50% Ti", "family": "dipole layers between amorphous silica and largely crystalline hafnia", "design": {"dopant": "Mg", "codopant": "Ti", "share": 50}, "added_cations_1e14_per_cm2": {"Mg": 3.63, "Ti": 3.63}, "method": "Learned potentials made this structure. NEP89 quenched the two films, and PET-MAD relaxed them, and then, with every mass set to 25 u, melted the middle of the stack at 5000 K, held it at 3200 K for 4.5 ps, cooled it to 1400 K in 9 ps and then to 100 K, and relaxed it. r²SCAN at 500 eV (PAW, Γ point, dipole correction) then relaxed it for up to 12 steps, towards 0.12 eV/Å. Atoms tagged 0 stayed where the potentials put them, and those tagged 2 moved as one body. The undoped stacks' and crystalline oxides' values were calculated beforehand in the DFT code, with the same PAW files. A threshold shift is the vacuum step of a blank, which is the same stack with a layer of HfO₂, less this stack's.", "check_against_measurements": "This method missed its check: for six elements, differences between mean shifts were 0.32 V off, where 0.25 was allowed and predicting no change gives 0.44. That supports a large change's direction, and not its size. The other quantities are unchecked. Measured with Ti alone, in other stacks: about +0.25 V for 1 nm of its oxide (Maeng et al., Applied Physics Letters 96, 082905, 2010).", "limits": "There is no silicon channel, gate metal or fixed charge, and the layer was put at the interface by hand. The potentials have no explicit long-range electrostatics. PET-MAD's energies favour large dipoles more than r²SCAN's do, so it probably exaggerates differences between layers. The slab's free faces can set its gap. The melt's height is fixed by an assumed volume for each oxide, which the added thickness mostly repeats.", "note": "This is one small glass. Its step scatters from glass to glass by 0.6 to 1.2 V, depending on the layer, so only the mean of many is a prediction. A state's shares are as the DFT code divides it among the atoms, and another division would give other shares.", "zero_of_the_shifts": "The blank only adds HfO₂ to HfO₂, which should shift nothing, yet its vacuum step lies 0.26 ± 0.05 V from that of the stack with no layer, for an unknown cause. So the zero of these shifts is unsure by about that much, and those from the blank were mostly more negative than the measured ones. This layer's mean shift is negative from the blank and positive from the stack with no layer, so the calculation doesn't show which way it moves a threshold.", "threshold_shift_of_all_cells_V": {"mean": -0.203, "standard_error": 0.084, "cells": 128, "mean_from_the_stack_with_no_layer": 0.062}, "r2SCAN": {"vacuum_step_hafnia_less_silica_eV": -0.388, "slab_gap_eV": 2.333, "highest_filled_state_shares": {"O": 0.95, "Si": 0.0, "Hf": 0.05, "Mg": 0.0, "Ti": 0.0}, "lowest_empty_state_shares": {"O": 0.21, "Si": 0.01, "Hf": 0.01, "Mg": 0.02, "Ti": 0.75}, "threshold_shift_V": -0.783, "largest_force_left_eV_per_angstrom": 0.071, "dopants": {"Mg": {"effective_coordination_number": 4.08, "oxygen_bond_angstrom": 2.004, "share_of_its_oxygens_on_Si": 0.71, "share_of_its_oxygens_on_Hf": 0.36}, "Ti": {"effective_coordination_number": 3.98, "oxygen_bond_angstrom": 1.851, "share_of_its_oxygens_on_Si": 0.44, "share_of_its_oxygens_on_Hf": 0.5}}, "Si_O_Si_bridges": 39, "oxygens_on_one_Si": 18, "O_O_bonds": 0}, "structure_from_the_learned_potentials": {"cell_angstrom": [10.5, 10.5, 28.0], "elements": "O O O O O Si Si O O O O O O O Si O O Si O O O Si Si Si Si O O Si O O O Si O Si O O O O O O O Si O O O Si O Si O O Si Si O O Si O Si O O Si Si O O O Si O Si O O Si O Si Hf Hf Hf Hf Hf O O O O Hf O O Hf O Hf Hf Hf O O O O Hf O Hf O O O O O O O O O O O O O O O Hf Hf O Hf O Hf O O O Hf O Hf O O O O Hf O Hf O Hf Hf Hf O O O O O O O O O Hf Mg Ti Ti O O Ti O O O O O Mg O Ti Mg O O O Mg O", "tags": "11101111001111100001111010001011000001101101100001000001001011000110000121212121212221212211122211122221221121121221221211112211111121221221221111111111111111111111", "positions_angstrom": [[5.231, 9.205, 12.091], [2.821, 7.837, 10.521], [2.377, 4.653, 9.751], [6.349, 4.383, 5.516], [6.982, 8.95, 9.065], [6.508, 10.075, 12.62], [1.615, 3.822, 10.965], [5.462, 5.672, 11.443], [3.03, 7.819, 5.869], [0.044, 4.913, 8.247], [0.311, 0.539, 9.215], [8.844, 3.177, 12.38], [7.681, 10.025, 11.488], [7.999, 5.076, 10.805], [1.445, 0.019, 13.77], [4.617, 9.996, 6.037], [5.6, 1.878, 5.523], [1.66, 4.864, 8.303], [2.139, 3.711, 7.271], [2.53, 9.731, 12.85], [7.473, 7.506, 11.225], [5.457, 2.039, 13.758], [2.519, 8.86, 9.257], [7.954, 4.515, 5.781], [6.805, 6.148, 10.647], [3.749, 8.804, 8.218], [10.024, 2.492, 7.202], [2.183, 3.877, 5.65], [4.832, 2.632, 10.06], [4.959, 3.397, 7.596], [1.557, 2.289, 10.539], [9.124, 3.956, 11.028], [3.728, 3.622, 5.22], [8.817, 10.15, 5.917], [9.662, 0.844, 5.185], [1.021, 2.878, 5.055], [1.15, 9.013, 8.215], [6.093, 1.729, 15.288], [6.431, 6.42, 9.075], [2.187, 6.271, 7.708], [0.19, 4.492, 11.241], [7.379, 5.963, 15.485], [5.723, 0.973, 7.995], [9.43, 8.778, 9.884], [2.55, 10.243, 10.13], [6.803, 7.678, 8.068], [1.872, 5.429, 5.241], [10.202, 9.527, 8.699], [5.679, 7.827, 6.899], [1.369, 1.583, 13.344], [5.149, 3.364, 5.968], [10.038, 2.383, 5.574], [9.385, 9.998, 7.418], [8.171, 4.303, 7.396], [5.798, 0.552, 6.413], [3.861, 1.944, 13.916], [9.48, 3.697, 8.144], [8.848, 3.365, 5.034], [3.032, 1.549, 8.455], [4.233, 8.568, 6.703], [7.887, 8.847, 10.421], [9.17, 3.136, 9.623], [7.244, 10.468, 6.033], [8.555, 5.945, 5.264], [9.135, 7.288, 5.983], [2.747, 4.056, 12.124], [4.625, 2.09, 8.589], [8.223, 7.359, 7.342], [0.26, 7.228, 6.161], [1.817, 6.752, 6.197], [8.934, 8.699, 5.182], [1.837, 1.06, 9.497], [0.913, 1.343, 22.529], [5.125, 4.868, 18.959], [3.507, 3.093, 21.444], [8.629, 8.188, 17.998], [8.756, 6.593, 21.421], [1.425, 1.069, 17.919], [2.391, 4.842, 21.149], [6.297, 6.397, 18.873], [7.636, 4.844, 21.137], [4.973, 3.425, 16.105], [4.878, 3.097, 22.918], [7.32, 10.087, 22.954], [6.172, 1.341, 22.541], [9.259, 10.041, 19.14], [3.508, 6.595, 21.442], [2.312, 3.114, 17.935], [8.754, 10.093, 21.42], [2.064, 3.09, 22.966], [1.409, 4.905, 17.063], [1.286, 6.459, 19.153], [8.666, 5.441, 14.566], [6.173, 4.843, 22.538], [10.122, 3.092, 22.896], [0.917, 4.84, 22.531], [4.474, 7.402, 16.848], [10.248, 7.102, 16.927], [3.613, 2.01, 16.736], [4.917, 1.349, 20.959], [4.918, 8.343, 20.958], [7.321, 6.593, 22.952], [2.063, 6.593, 22.958], [3.9, 9.728, 18.74], [7.637, 8.342, 21.134], [10.164, 1.346, 20.94], [3.912, 4.732, 17.291], [3.564, 3.299, 19.373], [10.165, 8.347, 20.941], [9.202, 9.524, 16.327], [6.844, 9.09, 18.087], [6.174, 8.34, 22.536], [0.014, 5.462, 15.542], [7.321, 3.094, 22.954], [0.916, 8.344, 22.529], [3.652, 4.402, 14.721], [3.506, 10.096, 21.441], [4.877, 10.096, 22.913], [0.83, 3.848, 14.457], [2.062, 10.093, 22.962], [3.056, 10.403, 17.066], [8.941, 6.611, 19.279], [7.908, 0.416, 15.55], [7.664, 7.084, 16.551], [10.123, 6.594, 22.896], [4.877, 6.594, 22.918], [3.792, 6.577, 19.25], [5.288, 8.171, 18.813], [6.165, 6.55, 14.567], [2.499, 6.634, 17.667], [8.666, 3.115, 19.274], [10.349, 5.201, 18.84], [8.754, 3.094, 21.421], [10.069, 1.325, 18.802], [2.389, 1.345, 21.146], [10.165, 4.841, 20.943], [2.01, 8.534, 17.045], [2.392, 8.346, 21.148], [4.915, 4.848, 20.958], [0.631, 3.237, 18.98], [10.121, 10.099, 22.895], [7.636, 1.342, 21.143], [0.049, 9.714, 13.842], [0.466, 8.651, 15.631], [7.801, 3.625, 14.01], [4.94, 8.058, 15.239], [7.959, 3.314, 17.626], [6.98, 9.706, 14.139], [6.087, 3.322, 17.976], [3.565, 8.487, 12.175], [1.837, 10.346, 15.351], [9.289, 4.505, 17.106], [3.919, 7.428, 13.691], [0.912, 6.967, 14.671], [8.706, 1.859, 14.61], [10.181, 2.402, 13.555], [6.873, 4.435, 15.95], [2.531, 3.28, 13.846], [4.942, 5.518, 13.425], [8.551, 1.613, 17.249], [4.5, 9.707, 15.684], [6.088, 1.139, 12.618], [4.336, 4.341, 10.588], [5.869, 3.612, 13.581]]}, "structure_after_r2SCAN": {"cell_angstrom": [10.5, 10.5, 28.0], "elements": "O O O O O Si Si O O O O O O O Si O O Si O O O Si Si Si Si O O Si O O O Si O Si O O O O O O O Si O O O Si O Si O O Si Si O O Si O Si O O Si Si O O O Si O Si O O Si O Si Hf Hf Hf Hf Hf O O O O Hf O O Hf O Hf Hf Hf O O O O Hf O Hf O O O O O O O O O O O O O O O Hf Hf O Hf O Hf O O O Hf O Hf O O O O Hf O Hf O Hf Hf Hf O O O O O O O O O Hf Mg Ti Ti O O Ti O O O O O Mg O Ti Mg O O O Mg O", "tags": "11101111001111100001111010001011000001101101100001000001001011000110000121212121212221212211122211122221221121121221221211112211111121221221221111111111111111111111", "positions_angstrom": [[5.123, 9.082, 12.028], [2.716, 7.801, 10.475], [2.349, 4.664, 9.757], [6.349, 4.383, 5.516], [6.966, 8.96, 9.043], [6.349, 10.018, 12.56], [1.559, 3.82, 10.943], [5.406, 5.652, 11.396], [3.03, 7.819, 5.869], [0.044, 4.913, 8.247], [0.312, 0.532, 9.208], [8.701, 3.148, 12.328], [7.559, 10.035, 11.461], [7.966, 5.093, 10.759], [1.261, -0.03, 13.654], [4.617, 9.996, 6.037], [5.6, 1.878, 5.523], [1.66, 4.864, 8.303], [2.139, 3.711, 7.271], [2.419, 9.724, 12.788], [7.424, 7.509, 11.2], [5.22, 1.982, 13.688], [2.506, 8.858, 9.239], [7.954, 4.515, 5.781], [6.755, 6.148, 10.628], [3.749, 8.804, 8.218], [10.024, 2.492, 7.202], [2.183, 3.877, 5.65], [4.794, 2.58, 10.052], [4.959, 3.397, 7.596], [1.547, 2.306, 10.465], [9.05, 3.944, 11.004], [3.728, 3.622, 5.22], [8.817, 10.15, 5.917], [9.662, 0.844, 5.185], [1.021, 2.878, 5.055], [1.15, 9.013, 8.215], [5.846, 1.683, 15.221], [6.407, 6.424, 9.051], [2.187, 6.271, 7.708], [0.122, 4.458, 11.231], [7.099, 5.9, 15.404], [5.723, 0.973, 7.995], [9.4, 8.81, 9.888], [2.564, 10.246, 10.1], [6.803, 7.678, 8.068], [1.872, 5.429, 5.241], [10.202, 9.527, 8.699], [5.679, 7.827, 6.899], [1.175, 1.533, 13.233], [5.149, 3.364, 5.968], [10.038, 2.383, 5.574], [9.385, 9.998, 7.418], [8.171, 4.303, 7.396], [5.798, 0.552, 6.413], [3.627, 1.906, 13.905], [9.48, 3.697, 8.144], [8.848, 3.365, 5.034], [3.023, 1.528, 8.398], [4.233, 8.568, 6.703], [7.849, 8.858, 10.415], [9.132, 3.122, 9.603], [7.244, 10.468, 6.033], [8.555, 5.945, 5.264], [9.135, 7.288, 5.983], [2.667, 4.037, 12.117], [4.609, 2.074, 8.571], [8.223, 7.359, 7.342], [0.26, 7.228, 6.161], [1.817, 6.752, 6.197], [8.934, 8.699, 5.182], [1.84, 1.056, 9.462], [0.535, 1.298, 22.448], [4.766, 4.833, 18.892], [3.13, 3.048, 21.363], [8.348, 8.16, 17.903], [8.378, 6.548, 21.339], [1.107, 1.01, 17.83], [2.014, 4.797, 21.067], [5.957, 6.339, 18.826], [7.258, 4.799, 21.055], [4.674, 3.349, 16.08], [4.501, 3.052, 22.836], [6.943, 10.042, 22.873], [5.795, 1.297, 22.459], [8.926, 9.999, 19.036], [3.131, 6.55, 21.36], [1.977, 3.055, 17.842], [8.376, 10.048, 21.338], [1.687, 3.046, 22.884], [1.086, 4.856, 16.982], [0.931, 6.419, 19.053], [8.393, 5.39, 14.488], [5.795, 4.798, 22.456], [9.745, 3.048, 22.814], [0.54, 4.796, 22.449], [4.158, 7.304, 16.768], [9.938, 7.058, 16.78], [3.309, 1.939, 16.664], [4.54, 1.304, 20.877], [4.54, 8.298, 20.876], [6.944, 6.548, 22.87], [1.686, 6.548, 22.876], [3.583, 9.646, 18.626], [7.26, 8.298, 21.052], [9.787, 1.302, 20.858], [3.583, 4.662, 17.209], [3.207, 3.248, 19.286], [9.788, 8.302, 20.86], [8.948, 9.491, 16.229], [6.532, 9.014, 17.99], [5.797, 8.296, 22.454], [-0.258, 5.416, 15.449], [6.943, 3.049, 22.872], [0.539, 8.299, 22.447], [3.436, 4.37, 14.668], [3.128, 10.051, 21.359], [4.499, 10.051, 22.831], [0.593, 3.764, 14.413], [1.685, 10.049, 22.88], [2.751, 10.355, 16.98], [8.607, 6.566, 19.172], [7.636, 0.385, 15.511], [7.36, 7.023, 16.476], [9.746, 6.549, 22.814], [4.499, 6.55, 22.836], [3.442, 6.535, 19.16], [4.978, 8.112, 18.76], [5.902, 6.496, 14.476], [2.157, 6.585, 17.583], [8.324, 3.096, 19.193], [10.005, 5.144, 18.775], [8.376, 3.049, 21.34], [9.756, 1.275, 18.726], [2.012, 1.3, 21.064], [9.788, 4.796, 20.862], [1.7, 8.487, 16.927], [2.014, 8.302, 21.066], [4.538, 4.803, 20.876], [0.303, 3.176, 18.894], [9.743, 10.054, 22.813], [7.259, 1.298, 21.061], [-0.122, 9.636, 13.67], [0.193, 8.598, 15.493], [7.568, 3.566, 13.917], [4.654, 7.969, 15.195], [7.648, 3.285, 17.542], [6.817, 9.668, 14.073], [5.767, 3.3, 17.902], [3.427, 8.44, 12.131], [1.576, 10.313, 15.25], [8.972, 4.468, 17.02], [3.669, 7.345, 13.607], [0.673, 6.891, 14.574], [8.455, 1.79, 14.533], [9.966, 2.291, 13.514], [6.58, 4.37, 15.848], [2.31, 3.242, 13.824], [4.707, 5.45, 13.353], [8.261, 1.582, 17.182], [4.245, 9.63, 15.61], [5.817, 1.046, 12.56], [4.297, 4.269, 10.608], [5.643, 3.536, 13.424]]}, "run_times": ["melt and quench of 2 cells with the learned potential PET-MAD, 64 runs (164 atoms): 3,174 to 5,339 s each on 4 vCPUs (AMD EPYC, Intel Xeon).", "r²SCAN relaxation, 128 runs (164 atoms): 105 to 850 s each on 16 vCPUs (AMD EPYC, Intel Xeon).", "HSE06 single point, 4 runs (164 atoms): 424 to 1,184 s each on 16 vCPUs (AMD EPYC, Intel Xeon)."]}